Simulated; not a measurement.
{"formula": "CoGaCrO4", "space_group": "P4_122", "property": "effective masses", "method": {"name": "r²SCAN+U without spin–orbit coupling or phonons, as the bare bands' conductivity masses, averaged over each edge's carriers at 300 K", "program": "The DFT code and BoltzTraP2 26.3.1"}, "notes": ["A carrier's mass is the harmonic mean over directions.", "The distance to the next band is the least at one k-point, among the states within 0.1 eV of the edge.", "The moments are held in their order, which a real crystal may have lost at 300 K. Another order, even of nearly the same energy, can halve or double a heavy mass.", "These masses can depend strongly on the U, and with the same U two codes differed by a quarter in one of our tests. Real carriers in such a crystal may hop as small polarons, which are left out.", "The remaining notes are on the crystal's structure and ground state.", "In our tests on oxides, the gap in r²SCAN with a U missed measured ones by 0.5 eV on average, and was about as often too wide as too narrow.", "r²SCAN+U can choose the wrong magnetic order, or give one to a crystal that really has none."], "caution": "Some of these results are doubtful; see the notes after them.", "structure": {"cell": {"a": 5.899, "c": 8.262}, "sites": [["Co", "4a", 0, 0.246, 0], ["Ga", "4c", 0.2532, 0.2532, 0.375], ["Cr", "4b", 0.5, 0.2486, 0], ["O", "8d", 0.0099, 0.2624, 0.7488], ["O", "8d", 0.2615, 0.4901, 0.9908]], "relaxed_in": "r²SCAN+U (U = 2.3 eV on Co and 1 eV on Cr)", "starting_structure": "a calculated one from the Open Quantum Materials Database"}, "values": {"electron_mass_mₑ": 1.7, "electron_masses_by_direction_mₑ": {"in the ab plane": 1.2, "along c": 6.0}, "electron_density_of_states_mass_mₑ": 2.5, "effective_density_of_conduction_states_at_300_K_per_cm3": 9.8e+19, "conduction_bottom_at": "Γ", "distance_to_the_next_conduction_band_of_its_spin_eV": 0.0, "hole_mass_mₑ": 6.6, "hole_masses_by_direction_mₑ": {"in the ab plane": 5.2, "along c": 15}, "hole_density_of_states_mass_mₑ": 9.3, "effective_density_of_valence_states_at_300_K_per_cm3": 7.2e+20, "valence_top_at": "Γ", "distance_to_the_next_valence_band_of_its_spin_eV": 0.0}, "ground_state": {"method": "r²SCAN+U", "program": "dft", "energy_above_hull_meV_per_atom": 19, "magnetic_order": "antiferromagnetic"}, "notes_on_the_results": {"on_the_method": {"known_error": "We have no test on magnets or on bands as narrow as its holes', whose masses depend strongly on the functional and the U, and whose real carriers often hop as small polarons."}}, "run_times": {"this_property": ["r²SCAN+U single point with band energies, 5 runs (28 atoms, 150 k-points, spin-polarised): from 52 s (bands at 48 k-points) to 3.9 min (bands at 320 k-points) on 16 vCPUs (AMD EPYC), summing to 13 min.", "BoltzTraP2, band interpolation and Boltzmann transport (28 atoms, 24 bands, 540 irreducible k-points): 9 s on 4 vCPUs (Intel Xeon).", "Together these used 3.5 vCPU-hours."]}}